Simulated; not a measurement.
{"formula": "K3P6N11", "space_group": "P4_132", "property": "point defect", "of": {"defect": "Si on N's site", "site": ["N", "12d", 0.125, 0.1976, 0.4476]}, "method": {"name": "HSE06 supercell at one k-point, with the atoms held where r²SCAN left them after a search in PBEsol, and corrected for its size", "program": "VASP 6.6.1, with our DFT code for the band gap and the permittivities, and pydefect 0.10.1 for the correction"}, "notes": ["Charges from +3 to −1 were calculated, in a supercell of 80 atoms whose images lie 10.4 Å apart. There, at one mean-value k-point, away from Γ, VASP relaxed 19 defect structures with PBEsol, and then, with r²SCAN, the best at each charge that the defect held. A relaxation stops, often at its first step in the second functional, once it is predicted to gain under 4 meV more in the first or 8 meV in the second, and that gain is counted. One that runs out of steps may have up to 50 meV left. The size correction (after Kumagai and Oba) uses a static permittivity of 8.5. Of three sites it is on the one that is lowest at a charge of −1, by 1.18 and 2.33 eV in PBEsol. Its other charges were started only there, and on another site its levels may differ.", "Only the nearest neighbours are listed, so longer bonds may be left out.", "The remaining notes are on the crystal's structure and ground state.", "The gap in r²SCAN is typically 20 to 30% too narrow, by our tests."], "caution": "Some of these results are doubtful; see the notes after them.", "structure": {"cell": {"a": 10.409}, "sites": [["K", "4a", 0.375, 0.375, 0.375], ["K", "8c", 0.7506, 0.7506, 0.7506], ["P", "24e", 0.0334, 0.8221, 0.5516], ["N", "8c", 0.2037, 0.2037, 0.2037], ["N", "12d", 0.125, 0.1976, 0.4476], ["N", "24e", 0.0139, 0.3556, 0.2791]], "relaxed_in": "r²SCAN", "starting_structure": "a calculated one from the Materials Project"}, "values": {"host_band_gap_eV": 5.39, "stable_charges": [3, 1, 0, -1], "further_charges_may_be_stable": true, "transition_levels": [{"charges": "+3/+1", "above_valence_band_eV": 0.08, "below_conduction_band_eV": 5.32}, {"charges": "+1/0", "above_valence_band_eV": 1.06, "below_conduction_band_eV": 4.34}, {"charges": "0/-1", "above_valence_band_eV": 2.76, "below_conduction_band_eV": 2.64}]}, "ground_state": {"method": "r²SCAN", "program": "our DFT code", "energy_above_hull_meV_per_atom": 0, "magnetic_order": "none"}, "notes_on_the_results": {"notes": ["VASP then ran HSE06 on five of the defect's structures and on the perfect cell, with the atoms held. Those are the states that were stable in r²SCAN or might become so, and the hybrid hasn't tested any other charge. The valence-band top is the perfect cell's highest level, moved by r²SCAN's step from its k-point to the true top, and the gap of 5.4 eV is HSE06's by our DFT code.", "As the Fermi level rises through the gap, the defect's charge goes from +3 to +1, then 0, then −1. (+3/+1) lies 0.08 eV above the valence-band top and 5.32 eV below the conduction-band bottom. It takes more than one electron at once, but there the charge +2 lies 0.01 eV higher, so near that a negative U isn't shown. (+1/0) lies 1.06 eV above the valence-band top and 4.34 eV below the conduction-band bottom. (0/−1) lies 2.76 eV above the valence-band top and 2.64 eV below the conduction-band bottom.", "Counting from the valence-band top, the study from r²SCAN's energies, in the same gap, has (+2/+1) at 0.27 eV; (+1/0) at 1.07 eV; (0/−1) at 2.80 eV.", "At a charge of −1, it has 2 P at 2.16 Å and 2 K at 3.07 Å, where N had 2 P at 1.63 Å, and lies 0.7 Å off the site. At a charge of 0, with one unpaired electron and 61% of the atoms' spin on one Si, it has 2 P at 2.18 to 2.22 Å and 1 K at 3.13 Å, where N had 2 P at 1.63 Å, and lies 0.7 Å off the site. At a charge of +1, it has 2 P at 2.14 to 2.23 Å and 1 N at 2.25 Å, where N had 2 P at 1.63 Å, and lies 0.9 Å off the site, and one K atom has moved 0.9 Å away from the defect's site. At a charge of +3, it has 1 N at 1.81 Å and 1 P at 2.19 Å, where N had 2 P at 1.63 Å (of which 1 P is now 3.26 Å away), and lies 1.5 Å off the site, and one K atom has moved 1.1 Å away from the defect's site.", "That near the valence-band top, and at so high a charge, (+3/+1) may not lie in the gap at all, given the error of the correction for the cell's size.", "In the study in r²SCAN, the last hole at a charge of +3 is bound hardly more deeply, if at all, than one that traps itself in the perfect crystal, which gains 0.32 eV with its self-interaction avoided. So it may belong or pass to the host, and that charge may not be stable. HSE06 often makes so wide a gap too narrow, by a few tenths of an eV or, in the widest, by over 2 eV, so levels may lie further from one edge or both than is given, and one just inside the true gap may be missed."], "on_the_method": {"known_error": "Only two deep acceptors' levels were checked, which were 0.06 and 0.13 eV deeper than measured."}}, "run_times": {"this_property": ["Our DFT code, r²SCAN single point (80 atoms, 3×3×3 k-mesh): 14 s on 16 vCPUs (Intel Xeon).", "Our DFT code, HSE06 single point (80 atoms, 4 k-points): 1.7 min on 32 vCPUs (Intel Xeon).", "Our DFT code, r²SCAN single point with band energies (80 atoms, 3×3×3 k-mesh, bands at 4 k-points): 13 s on 16 vCPUs (AMD EPYC).", "Our DFT code, r²SCAN DFPT Γ-point phonons, permittivity and Born charges with their ground state (80 atoms, 3×3×3 k-mesh, further k-points of its own for the field's response): 4.7 min on 16 vCPUs (AMD EPYC).", "pydefect, finite-size charge corrections, 25 runs: 2 to 4 s each on 4 vCPUs, summing to 56 s.", "Its runs, timed or not, include those on the perfect crystal, and the semilocal search for the defect's structures."]}}